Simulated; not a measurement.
{"formula": "Sr2GeO4", "space_group": "Fddd", "property": "point defect", "of": {"defect": "As on Ge's site"}, "method": {"name": "HSE06 supercell at one k-point, with the atoms held where r²SCAN left them after a search in PBEsol, and corrected for its size", "program": "VASP 6.6.1, with our DFT code for the band gap and the permittivities, and pydefect 0.10.1 for the correction"}, "notes": ["Charges from +1 to −1 were calculated, in a supercell of 56 atoms whose images lie 10.5 Å apart. There, at one mean-value k-point, away from Γ, VASP relaxed eight defect structures with PBEsol, and then, with r²SCAN, the best at each charge that the defect held. A relaxation stops, often at its first step in the second functional, once it is predicted to gain under 4 meV more in the first or 8 meV in the second, and that gain is counted. One that runs out of steps may have up to 50 meV left. The size correction (after Kumagai and Oba) uses a static permittivity of 7.5 to 9.4 by axis.", "Only the nearest neighbours are listed, so longer bonds may be left out.", "The remaining notes are on the crystal's structure and ground state.", "The gap in r²SCAN is typically 20 to 30% too narrow, by our tests."], "caution": "Some of these results are doubtful; see the notes after them.", "structure": {"origin_choice": 2, "cell": {"a": 6.574, "b": 10.463, "c": 13.05}, "sites": [["Sr", "16f", 0.125, 0.439, 0.125], ["Ge", "8a", 0.125, 0.125, 0.125], ["O", "32h", 0.0327, 0.2689, 0.4441]], "relaxed_in": "r²SCAN", "starting_structure": "a calculated one from the Alexandria database"}, "values": {"host_band_gap_eV": 5.23, "stable_charges": [1, -1], "transition_levels": [{"charges": "+1/-1", "above_valence_band_eV": 4.3, "below_conduction_band_eV": 0.93}]}, "ground_state": {"method": "r²SCAN", "program": "our DFT code", "energy_above_hull_meV_per_atom": 22, "magnetic_order": "none"}, "notes_on_the_results": {"notes": ["VASP then ran HSE06 on three of the defect's structures and on the perfect cell, with the atoms held. Those are the states that were stable in r²SCAN or might become so, and the hybrid hasn't tested any other charge. The valence-band top is the perfect cell's highest level, moved by r²SCAN's step from its k-point to the true top, and the gap of 5.2 eV is HSE06's by our DFT code.", "As the Fermi level rises through the gap, the defect's charge goes from +1 to −1. (+1/−1) lies 4.30 eV above the valence-band top and 0.93 eV below the conduction-band bottom. It takes more than one electron at once (negative U), and there the charge 0 lies 0.29 eV higher.", "Counting from the valence-band top, the study from r²SCAN's energies, in the same gap, has (+1/−1) at 4.18 eV.", "At a charge of +1, it has 4 O at 1.71 Å, where Ge had 4 O at 1.77 Å. At a charge of −1, it has 4 O at 1.82 to 1.96 Å, where Ge had 4 O at 1.77 Å, and lies 0.5 Å off the site.", "HSE06 often makes so wide a gap too narrow, by a few tenths of an eV or, in the widest, by over 2 eV, so levels may lie further from one edge or both than is given, and one just inside the true gap may be missed.", "The remaining notes are on the crystal's structure and ground state.", "The crystal lies 22 meV per atom above another structure of this formula, one from the Materials Project in space group Pna2_1."], "on_the_method": {"known_error": "Twenty donors' levels were 0.13 eV from measured ones on average, but the eight deeper than 0.1 eV were 0.3 off and the worst 1.2."}}, "run_times": {"this_property": ["Our DFT code, r²SCAN single point (14 atoms, 45 k-points): 10 s on 4 vCPUs (AMD EPYC).", "Our DFT code, HSE06 single point with band energies (14 atoms, 3×3×3 k-mesh, bands at 2 k-points): 27 s on 16 vCPUs (AMD EPYC).", "Our DFT code, r²SCAN single point with band energies (14 atoms, 5×5×5 k-mesh, bands at 4 k-points): 11 s on 4 vCPUs (AMD EPYC).", "Our DFT code, r²SCAN DFPT Γ-point phonons, permittivity and Born charges with their ground state (14 atoms, 45 k-points, further k-points of its own for the field's response): 28 s on 16 vCPUs (AMD EPYC).", "pydefect, finite-size charge corrections, 9 runs: 2 to 3 s each on 4 vCPUs, summing to 22 s.", "Its runs, timed or not, include those on the perfect crystal, and the semilocal search for the defect's structures."]}}